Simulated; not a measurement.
{"formula": "Tl3Ba2PaS6", "space_group": "C2/m", "property": "spin–orbit splittings at the band edges", "method": {"name": "r²SCAN with spin–orbit coupling", "program": "dft", "known_error": "In our tests on 11 semiconductors with no atom heavier than tellurium, r²SCAN's split-off energies were typically 5% under the measured ones (in Carrier and Wei, arXiv:cond-mat/0403409), while its gaps are usually too narrow, and its spin splittings have had only one test against measurement (Sakano et al., arXiv:1205.3005)."}, "notes": ["The bands, and so the gap, were made self-consistent with spin–orbit coupling, with no atom moved.", "The crystal has an inversion, which with time reversal keeps every level twofold, so no band's spins are split.", "Coordinates of k are in the reciprocal axes of the conventional cell.", "The remaining notes are on the crystal's structure and ground state.", "Few compounds of Pa have been made, so a missing competing phase is likelier than usual.", "The gap in r²SCAN+rVV10 is typically 20 to 30% too narrow, by our tests.", "With spin–orbit coupling a gap in r²SCAN+rVV10 is usually too narrow, so it needn't be nearer the real one than the gap without."], "structure": {"cell": {"a": 7.651, "b": 13.155, "c": 7.567, "beta": 109.02}, "sites": [["Tl", "2a", 0, 0, 0], ["Tl", "4g", 0, 0.3357, 0], ["Ba", "4h", 0, 0.1664, 0.5], ["Pa", "2d", 0, 0.5, 0.5], ["S", "4i", 0.2868, 0, 0.7236], ["S", "8j", 0.2132, 0.3576, 0.7091]], "relaxed_in": "r²SCAN+rVV10", "starting_structure": "a calculated one from the Alexandria database"}, "values": {"r²SCAN_gap_without_the_coupling_eV": 1.91, "r²SCAN_gap_with_the_coupling_eV": 1.79, "valence_top_at": "zone-boundary point k = (0, 0, 0.5)", "conduction_bottom_at": "zone-boundary point k = (0.5, 0.5, −0.5)", "valence_spin_splitting_meV": 0, "valence_spin_splitting_coefficient_α_eV_Å": 0, "conduction_spin_splitting_meV": 0, "conduction_spin_splitting_coefficient_α_eV_Å": 0}, "ground_state": {"method": "r²SCAN+rVV10", "program": "dft", "energy_above_hull_meV_per_atom": 0, "magnetic_order": "none"}, "notes_on_the_results": {"notes": ["Without the coupling, neither edge is a threefold level that lies clear of the other bands, so no split-off energy is given."]}, "run_times": {"this_property": ["r²SCAN single point, 2 runs (12 atoms): 9 s (3×3×3 k-mesh) and 28 s (5×5×5 k-mesh) on 4 vCPUs (Intel Xeon).", "r²SCAN single point with band energies, 2 runs (12 atoms, 3×3×3 k-mesh): 10 s (bands at 62 k-points) and 11 s (bands at 73 k-points) on 16 vCPUs (Intel Xeon).", "r²SCAN+SOC single point with band energies (12 atoms, 3×3×3 k-mesh, with a search for the band edges over many further k-points): 19 s on 16 vCPUs (Intel Xeon).", "Together these used 13 vCPU-minutes."]}}